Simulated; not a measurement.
{"formula": "Sr2Pd6As5", "space_group": "I4/mmm", "property": "relaxed structure and formation energy", "method": {"name": "r²SCAN", "program": "dft", "known_error": "On compounds other than oxides and halides in our tests, it missed measured formation enthalpies by 0.06 eV per atom and volumes by 1.6% on average. Its competing phases and elements may have used any of our builds. Put on one zero, their energies agreed within 0.13 meV per atom in nine of ten, but about one magnetic run in fifty ended in another state."}, "notes": ["A learned potential took the relaxation's first steps, and DFT finished it. No distortion of lower symmetry was looked for, except any that an order of spins or orbitals brings, so the crystal may be unstable against one.", "The hull is built from a list of measured and predicted phases of these elements, in the same method. Most of those were relaxed by a learned potential and then loosely by DFT, which in a few left the potential's cell as it was.", "In our tests the cohesive energies of 22 transition metals missed by 0.4 eV per atom on average, and a compound carries its elements' errors in proportion.", "The states at the Fermi level are averaged over about 0.1 eV.", "A label such as Pd1 counts that element's sites, in the structure's order.", "The formation energy is relative to fcc Sr (ferromagnetic in r²SCAN, unlike the real metal; the moments lower that metal by about 8 meV per Sr atom), fcc Pd (ferromagnetic in r²SCAN, unlike the real metal; the moments lower that metal by about 10 meV per Pd atom) and black As (not its usual form).", "Our list of phases has no other structure of this formula, so none was compared."], "values": {"formation_energy_eV_per_atom": -0.713, "energy_above_hull_meV_per_atom": 33, "cohesive_energy_eV_per_atom": 3.99, "band_gap_eV": 0.0, "states_at_fermi_level_per_eV_per_atom": 0.48, "unenhanced_sommerfeld_coefficient_mJ_per_K2_per_mol_of_atoms": 1.12, "density_g_per_cm3": 7.93, "volume_Å3_per_atom": 19.14, "magnetic_order": "none", "dimensions_of_bonding": 3, "is_polar": false, "nearest_neighbours_Å": {"Pd–As": 2.53, "As–As": 2.54, "Sr–As": 3.31}, "neighbours": {"Sr": "8 As (4 at 3.31 and 4 at 3.34 Å) [2 more As at 3.91 to 4.02 Å]", "Pd1": "4 As at 2.55 Å and 4 Pd at 3.07 Å [PdAs₄ tetrahedron, angles 106 to 117°]", "Pd2": "4 As (2 at 2.53 and 2 at 2.60 Å) and 5 Pd (1 at 2.84 and 4 at 3.07 Å) [PdAs₄ tetrahedron, angles 106 to 118°]", "As1": "8 Pd at 2.60 Å", "As2": "1 As at 2.54 Å, 4 Pd at 2.55 Å and 4 Sr at 3.31 Å", "As3": "4 Pd at 2.53 Å, 1 As at 2.54 Å and 4 Sr at 3.34 Å"}, "shortest_distances_of_other_pairs_Å": {"Sr–Pd": 3.37}, "lowest_mixture_of_other_formulas": [{"formula": "SrPd3As2", "space_group": "C2/m", "share_of_atoms": 0.713, "formation_energy_eV_per_atom": -0.784, "structure_is_from": "Alexandria"}, {"formula": "SrPd4As6", "space_group": "C2/c", "share_of_atoms": 0.231, "formation_energy_eV_per_atom": -0.581, "structure_is_by_analogy": true}, {"formula": "Sr2Pd3As3", "space_group": "Immm", "share_of_atoms": 0.056, "formation_energy_eV_per_atom": -0.951, "structure_is_by_analogy": true}], "energy_above_that_mixture_meV_per_atom": 33}, "structure": {"cell": {"a": 4.345, "c": 26.367}, "sites": [["Sr", "4e", 0, 0, 0.1524], ["Pd", "4d", 0, 0.5, 0.25], ["Pd", "8g", 0, 0.5, 0.0539], ["As", "2a", 0, 0, 0], ["As", "4e", 0, 0, 0.3008], ["As", "4e", 0, 0, 0.3971]], "relaxed_in": "r²SCAN", "before_relaxation": {"source": "a calculated one, made by putting other elements into a structure from the Materials Project or the Crystallography Open Database and relaxing it with the learned potential PET-OMat", "space_group": "I4/mmm", "cell": {"a": 4.382, "c": 26.633}, "sites": [["Sr", "4e", 0, 0, 0.1517], ["Pd", "4d", 0, 0.5, 0.25], ["Pd", "8g", 0, 0.5, 0.0537], ["As", "2a", 0, 0, 0], ["As", "4e", 0, 0, 0.3003], ["As", "4e", 0, 0, 0.3977]]}}, "notes_on_the_results": {"notes": ["Through its 8 As, Sr shares faces with 4 Sr, edges with 4 Sr and 8 Pd, and corners with 16 Pd. Through its 4 As, Pd1 shares edges with 4 Sr and 4 Pd, and corners with 8 Sr and 4 Pd (Pd–As–Pd 117°). Through its 4 As, Pd2 shares edges with 2 Sr and 5 Pd, and corners with 4 Sr and 10 Pd (Pd–As–Pd 107 to 180°).", "No lower state came from starting with parallel spins."]}, "run_times": {"relaxation_and_ground_state": ["The learned potential PET-MAD, first guess at the structure, which DFT may not use (13 atoms): 10 s on 4 vCPUs (Intel Xeon).", "r²SCAN single point, 5 runs (13 atoms): from 11 s (128 k-points, light settings) to 26 s (400 k-points) on 4 vCPUs, summing to 86 s.", "r²SCAN relaxation (13 atoms, 144 k-points, 4 steps): 10 s on 16 vCPUs (AMD EPYC).", "r²SCAN single point with band energies (13 atoms, 243 k-points, bands at 127 k-points): 17 s on 16 vCPUs (AMD EPYC).", "Together these used 14 vCPU-minutes."]}}